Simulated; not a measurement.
{"formula": "CH2HgN5", "space_group": "P2_1/c", "property": "dielectric response", "method": {"name": "r²SCAN perturbation theory for the field, and r²SCAN+rVV10 finite displacements for the vibrations, at 0 K", "program": "dft"}, "notes": ["Harmonic stretches of bonds to H lie several per cent above the real ones.", "Any group that turns in the real crystal, and would add to the static permittivity, is held here in one orientation.", "The indices and the reflectance, at normal incidence, hold well below the gap and above the vibrations, and the polarisability is by Clausius and Mossotti's relation. A single permittivity is a mean over directions, and the single index and the reflectance follow from the mean electronic permittivity. The principal indices are listed lowest first, and the birefringence is their spread.", "Tensors have x along a and y in the plane of a and b, and a Born tensor is that of the atom at its site's listed position, with a row for each direction of the field. An element's sites are numbered in the structure's order.", "The listed frequencies are harmonic, at Γ and transverse, with each degenerate set given once. Stability away from Γ wasn't calculated.", "The values leave out spin–orbit coupling.", "The remaining notes are on the crystal's structure and ground state.", "The gap in r²SCAN+rVV10 is typically 20 to 30% too narrow, by our tests."], "caution": "Some of these results are doubtful; see the notes after them.", "structure": {"cell": {"a": 5.073, "b": 13.016, "c": 6.613, "beta": 104.12}, "sites": [["Hg", "4e", 0.0498, 0.0948, 0.031], ["C", "4e", 0.4349, 0.7218, 0.2381], ["N", "4e", 0.2422, 0.1726, 0.6271], ["N", "4e", 0.3063, 0.2265, 0.1504], ["N", "4e", 0.2864, 0.6347, 0.1874], ["N", "4e", 0.3406, 0.6828, 0.6942], ["N", "4e", 0.4519, 0.1193, 0.7199], ["H", "4e", 0.1215, 0.6406, 0.0631], ["H", "4e", 0.3904, 0.5675, 0.1956]], "relaxed_in": "r²SCAN+rVV10", "starting_structure": "a measured one from the Crystallography Open Database"}, "values": {"static_permittivity": 6.33, "electronic_permittivity": 3.48, "ionic_permittivity": 2.85, "refractive_index": 1.86, "principal_refractive_indices": [1.612, 1.93, 2.027], "birefringence": 0.415, "reflectance_below_the_gap": 0.091, "electronic_polarisability_Å3_per_formula_unit": 11.4, "static_permittivity_tensor": [[6.89, 0, 0], [0, 6.7, 0], [0, 0, 5.41]], "electronic_permittivity_tensor": [[3.49, 0, 0.46], [0, 4.11, 0], [0.46, 0, 2.83]], "born_charges_e": [{"site": "Hg", "mean": 1.69, "tensor": [[1.72, 0.28, 0.28], [-0.13, 2.15, -0.05], [0.33, 0.15, 1.19]]}, {"site": "C", "mean": 1.08, "tensor": [[1.14, 1.07, 0.48], [0.52, 1.64, 0.31], [0.2, 0.09, 0.45]]}, {"site": "N1", "mean": -0.35, "tensor": [[-1.02, -0.29, -0.42], [0.2, 0.54, 0.15], [-0.42, -0.2, -0.57]]}, {"site": "N2", "mean": -0.9, "tensor": [[-0.81, -0.66, -0.42], [0.05, -1.47, -0.01], [-0.24, -0.51, -0.42]]}, {"site": "N3", "mean": -1.24, "tensor": [[-1.5, -0.78, 0.01], [-0.78, -1.35, 0.2], [0.03, -0.01, -0.87]]}, {"site": "N4", "mean": -0.96, "tensor": [[-0.88, 0.25, -0.44], [-0.53, -1.35, -0.46], [-0.51, -0.08, -0.65]]}, {"site": "N5", "mean": -0.34, "tensor": [[0.15, 0.46, 0.34], [0.21, -0.99, 0.25], [0.3, 0.4, -0.17]]}, {"site": "H1", "mean": 0.58, "tensor": [[0.89, -0.08, 0.27], [0.03, 0.15, -0.17], [0.38, -0.07, 0.7]]}, {"site": "H2", "mean": 0.44, "tensor": [[0.3, -0.02, -0.1], [-0.03, 0.68, -0.21], [-0.06, -0.01, 0.34]]}], "infrared_active_frequencies_cm-1": [24, 55, 65, 72, 88, 90, 107, 156, 166, 176, 176, 182, 182, 201, 219, 363, 373, 458, 466, 573, 581, 701, 717, 719, 727, 750, 753, 768, 770, 1025, 1029, 1107, 1109, 1114, 1116, 1146, 1159, 1161, 1172, 1287, 1291, 1468, 1470, 1555, 1568, 1660, 1663, 3312, 3321, 3504, 3510], "permittivity_that_each_adds": [0.0, 0.45, 0.22, 0.35, 0.46, 0.01, 0.08, 0.04, 0.01, 0.18, 0.0, 0.0, 0.01, 0.4, 0.17, 0.0, 0.0, 0.03, 0.06, 0.02, 0.02, 0.03, 0.05, 0.09, 0.01, 0.0, 0.0, 0.01, 0.02, 0.0, 0.0, 0.01, 0.01, 0.0, 0.0, 0.01, 0.0, 0.0, 0.0, 0.0, 0.0, 0.01, 0.0, 0.01, 0.02, 0.01, 0.0, 0.02, 0.0, 0.01, 0.0], "other_optical_frequencies_cm-1": [21, 33, 46, 54, 74, 93, 99, 108, 152, 154, 159, 169, 175, 178, 188, 197, 234, 253, 367, 370, 459, 471, 593, 594, 706, 717, 722, 730, 750, 753, 767, 772, 1023, 1030, 1104, 1114, 1115, 1116, 1151, 1153, 1162, 1171, 1287, 1291, 1470, 1471, 1556, 1579, 1670, 1670, 3312, 3323, 3502, 3503], "highest_polar_longitudinal_frequency_cm-1": 3513}, "ground_state": {"method": "r²SCAN+rVV10", "program": "dft", "energy_above_hull_meV_per_atom": 256, "magnetic_order": "none"}, "notes_on_the_results": {"notes": ["Light that passes straight through the layers has indices of 1.918 and 2.027, which differ by 0.109.", "For a field straight across the layers the static permittivity is 5.94. Of the 2.85 that the ions add to the mean permittivity, 0.46 comes from the vibration at 88 cm⁻¹ (kinetic energy 59% N and 31% Hg), 0.45 from that at 55 cm⁻¹ (57% N and 33% Hg) and 0.40 from that at 201 cm⁻¹ (82% N and 15% Hg). The polar vibrations' mean frequency, weighted by what each adds and taken over inverse squares, is 89 cm⁻¹.", "The lowest optical vibration's kinetic energy is 74% Hg and 22% N, and the highest one's 92% H.", "The lowest vibration at Γ, at 21 cm⁻¹, is too near zero to tell whether the crystal would distort.", "The structure's symmetry forbids piezoelectricity."], "on_the_method": {"known_error": "In our tests against measurements, in r²SCAN, electronic permittivities of main-group and closed-shell compounds were typically 4% too high (65 crystals), and static ones under 20 were 4% off (85, mostly measured at room temperature), but no tested crystal was molecular or hydrogen-bonded."}}, "run_times": {"this_property": ["r²SCAN+rVV10 finite-difference Γ-point phonons with their ground state (36 atoms, 24 k-points): 6.3 min on 16 vCPUs (Intel Xeon).", "r²SCAN DFPT permittivity and Born charges with their ground state (36 atoms, 24 k-points, further k-points of its own for the field's response): 29 s on 16 vCPUs (Intel Xeon).", "Together these used 1.8 vCPU-hours."]}}